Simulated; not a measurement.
{"series": "Guests put into the same voids of amorphous Ru₈₀P₂₀, in which only the guest changes", "guest": "Pt", "host": "amorphous Ru₈₀P₂₀", "what": "One extra Pt atom, put in turn into each cell's roomiest void and the roomiest that lies 4.5 Å or more from that, and the lowest way that was found out of the place in which it comes to rest. That can be the site of a host atom, which it has pushed away. These are single hops, often uphill or with neighbours moving too, and not a path across the film.", "method": "Plane-wave PAW DFT in our DFT code, in neutral cells at the host's own lattice, with a Gaussian smearing of 0.1 eV and no vibrational terms. r²SCAN relaxed the atoms to about 0.025 eV/Å, and ran climbing-image elastic bands to 0.06, at the one k-point (¼, ¼, ¼) and without the program's default test that a top has only one unstable direction. Its energies are single points with a search for lower electronic states, on a shifted 2×2×2 mesh, with a smooth cutoff centred on 570 eV, and are extrapolated to no smearing. PBEsol and RPBE have the same structures, scaled to the host's volume in that functional, with no relaxation or search of their own, so a very low barrier can come out negative. They start from r²SCAN's state, or for a foreign guest from V to Ni afresh, with a moment on it.", "search": "The learned potential PET-MAD-S 1.6 let the guest fall, up to six times, to any lower state that it found within 2 Å or behind a barrier under 0.3 eV. It then pulled it in up to 16 directions until it rested in a well 2 Å or more away, and relaxed up to six of those paths. r²SCAN ran up to four of the lowest. From r²SCAN's start, another learned potential then made bands to up to 32 points around the guest, and r²SCAN ran up to three of the lowest. Where r²SCAN met a lower start, both searches proposed again from there, for up to six rounds in all. r²SCAN's lowest band from the last start that moves the guest 1.8 Å or more is given, with any that ends in a well preferred. In 1 of the voids a like guest's result pointed to a much lower path or site, so its path, or its whole structure with this guest in its place, was tried too, with more rounds from any lower start. ", "definitions": "The solution energy is the cell's with the guest, less the host's and that of an atom of the guest's element. Where the host relaxed to a lower state once the guest was taken out, that state is the reference (host_settled_by_eV). The barrier is the path's top over its start, and the top over the element is the sum of those two. Any settling of the glass along the path counts in its top and end. An element's reference is its crystal, relaxed in each functional: face-centred cubic Pt. A rate is (kT/h) exp(−barrier/kT), with that prefactor assumed, for a guest that is already at the start. It ignores the hop back, and so is no rate of diffusion. Neighbours lie within 0.45 Å of the sum of the two covalent radii. Charges and volumes are Bader's, and are null where the program warned of unstable basins at or beside the guest, and for Be, whose charges proved erratic. Moments are Hirshfeld's, and in a host that is otherwise no magnet a small one on the cell alone may be an artefact. atoms_near lists those within 3.6 Å of the guest, by their x, y and z from it in Å. band is at the one k-point, and gives each image's distance of the guest from its start in Å, and its energy in eV. Of the other bands, an unfinished one was usually stopped as too high, so its top is no saddle, and one to no well ends under 0.05 eV below its top. band's_warnings are the program's own codes. estimated_change_at_a_relaxed_volume_eV comes from the pressures and the bulk modulus, and isn't included in any value.", "lab_check": "This missed its check. In 16 scored cases in Pd–Cu–Si and Fe–Ni–B glasses, the main method's mean barrier was on average 58% from the measured activation energy of diffusion (as tabulated by Faupel et al., Rev. Mod. Phys., 2003), and too low in all, where our mark was 25%. So these single hops' barriers and rates shouldn't be taken for those of long-range diffusion. Changes between guests in one glass were off by a mean of 0.84 eV, or 95% of their measured size, and 29 of the 45 over 0.3 eV had the right sign. No solution energy was checked.", "known_errors": "Sites differ, so in nitrides and carbides a case's mean solution energy has a standard error of about 0.24 eV (34% of its typical size), and its mean barrier one of 0.23 eV (18%). In other hosts those are 0.16 eV (26%) and 0.18 eV (16%). A missed path leaves a barrier too high, and a missed site leaves a solution energy too high and usually its barrier too low. A settling of the glass that no run exposed counts as binding, and leaves a solution energy too low. The later rounds of the search lowered the first round's top by over 0.1 eV in 161 of 791 voids. In 5% of hops the motion across the top is chiefly the host's, so the barrier of the guest's own step may differ. In 15 cases, a search twice as hard from another seed moved 90 solution energies by a mean of 0.24 eV (31% of their mean size): 22 down and 14 up by over 0.1 eV, and at worst by 2.0. It moved 88 barriers by a mean of 0.29 eV (22% of their mean size): 22 down and 24 up by over 0.1 eV, and at worst by 2.5. It moved those 15 cases' mean barriers by a mean of 0.16 eV (12% of their mean size). Going from the one k-point to the mesh moved 1309 barriers of voids and vacancies by a mean of 0.05 eV (5% of their mean size), and a 3×3×3 mesh then moved 16 voids' barriers by a mean of 0.02 eV (1% of their mean size). VASP's r²SCAN, on the same structures, differed from 23 barriers by a mean of 0.005 eV (0.5% of their mean size). The test of a top's order left 13 voids' barriers unchanged, 12 of them in metallic glasses. Three more, in trial cells of nitrides, gave no comparison, as the repeat found a lower start. No larger cell was tried.", "the_host": {"cells": "3 periodic cells with no surface, chosen from four or five for a low energy and no strong Bragg peak, though so small a cell can be partly ordered or demixed. Learned potentials quenched them from the melt (NEP89, under 1 GPa, at about 2 and 40 K/ps). The learned PET-MAD-S 1.6 annealed each briefly and kept whichever of 500 or more local disturbances, swaps of unlike atoms among them, lowered it, and r²SCAN relaxed it to about zero stress. Such a glass can still settle further, and a deposited film can be more porous, less pure or crystalline.", "atoms_in_a_cell": {"P": 20, "Ru": 80}, "in_r²SCAN_without_spin": {"density_g_cm3": 10.66, "one_cell's_rough_bulk_modulus_GPa": 290, "states_at_the_Fermi_level_per_eV_and_atom": 0.82, "mean_Bader_charges_e": {"P": -0.18, "Ru": 0.04}}}, "over_the_voids": {"solution_energy_eV": {"count": 6, "mean": {"r²SCAN": 0.88, "PBEsol": 0.83, "RPBE": 0.82}, "r²SCAN's_range": [0.22, 1.56], "r²SCAN's_standard_error": 0.23, "methods'_agreement_beyond_0.05_eV": {"on_each_member's_sign": {"agree": 6, "disagree": 0}, "on_each_pair's_order": {"agree": 14, "disagree": 0, "too_close_to_tell": 1}}}, "barrier_eV": {"count": 6, "mean": {"r²SCAN": 1.16, "PBEsol": 1.19, "RPBE": 1.08}, "r²SCAN's_range": [0.74, 1.68], "r²SCAN's_standard_error": 0.14, "methods'_agreement_beyond_0.05_eV": {"on_each_member's_sign": {"agree": 6, "disagree": 0}, "on_each_pair's_order": {"agree": 15, "disagree": 0}}}, "top_over_the_element_eV": {"count": 6, "mean": {"r²SCAN": 2.03, "PBEsol": 2.02, "RPBE": 1.9}, "r²SCAN's_range": [1.14, 3.24], "r²SCAN's_standard_error": 0.36, "methods'_agreement_beyond_0.05_eV": {"on_each_member's_sign": {"agree": 6, "disagree": 0}, "on_each_pair's_order": {"agree": 15, "disagree": 0}}}}, "voids": [{"cell": 1, "solution_energy_eV": {"r²SCAN": 0.8, "PBEsol": 0.82, "RPBE": 0.78}, "barrier_eV": {"r²SCAN": 1.02, "PBEsol": 1.06, "RPBE": 0.92}, "top_over_the_element_eV": {"r²SCAN": 1.82, "PBEsol": 1.88, "RPBE": 1.7}, "end_over_start_eV": {"r²SCAN": -0.61, "PBEsol": -0.67, "RPBE": -0.61}, "log10_of_the_hop's_rate_per_s": {"100 °C": {"r²SCAN": -0.9, "PBEsol": -1.5, "RPBE": 0.4, "spread": 1.9}, "400 °C": {"r²SCAN": 5.5, "PBEsol": 5.2, "RPBE": 6.2, "spread": 1.0}}, "in_r²SCAN": {"start's_distance_from_the_void_Å": 0.8, "at_the_start": {"neighbours": {"P": {"count": 1, "shortest_Å": 2.29, "mean_Å": 2.29}, "Ru": {"count": 9, "shortest_Å": 2.56, "mean_Å": 2.68}}, "charge_e": -0.55, "volume_Å³": 16.2, "moment_μB": 0.0, "atoms_near": "P -0.25 0.53 -2.21; Ru -0.57 -1.98 -1.52; Ru 0.65 2.48 0.10; Ru -1.69 1.42 1.46; Ru -0.20 -1.48 2.19; Ru 1.79 -2.02 0.33; Ru 0.90 1.12 2.31; Ru 1.77 -0.74 -1.97; Ru 2.69 0.61 0.18; Ru -2.73 -0.55 -0.16; P 2.32 -0.68 2.26; P 0.10 -3.46 0.66; Ru -2.93 1.92 -0.79; Ru -2.28 -0.28 -2.76"}, "host_atoms_displaced_over_1_Å_at_the_start": {"P": 2, "Ru": 1}, "rise_in_the_cell's_pressure_on_insertion_GPa": 4.15, "estimated_change_at_a_relaxed_volume_eV": {"solution_energy": -0.26, "barrier": -0.05}, "at_the_top": {"neighbours": {"P": {"count": 2, "shortest_Å": 2.38, "mean_Å": 2.61}, "Ru": {"count": 10, "shortest_Å": 2.56, "mean_Å": 2.78}}, "charge_e": -0.47, "volume_Å³": 16.0, "moment_μB": 0.0, "atoms_near": "P -0.48 1.62 -1.68; Ru -0.22 -1.28 -2.21; Ru -1.23 2.24 0.71; Ru 1.10 -1.12 2.14; Ru 2.34 -1.26 -0.35; Ru -2.56 0.06 -0.81; Ru -1.52 -2.22 0.11; Ru 1.36 1.70 1.66; P 0.65 -2.75 -0.30; Ru -2.32 -0.17 1.76; P -0.55 0.96 2.75; Ru 1.78 0.26 -2.38; Ru 1.13 2.92 -0.74; P 3.04 -0.04 1.58"}, "moving_most_across_the_top": "the guest", "at_the_end": {"neighbours": {"P": {"count": 2, "shortest_Å": 2.4, "mean_Å": 2.45}, "Ru": {"count": 9, "shortest_Å": 2.62, "mean_Å": 2.81}}, "charge_e": -0.45, "volume_Å³": 16.9, "moment_μB": 0.0}, "jump_Å": 2.25, "neighbours_left_behind": 5, "other_atoms_that_moved_over_1_Å": ["Ru 2.4", "Ru 2.0", "P 1.2"], "band": [[0.0, 0.0], [0.1, 0.36], [0.1, 0.27], [0.2, 0.46], [0.3, 0.48], [0.7, 0.81], [1.1, 1.06], [1.7, 0.82], [2.1, 0.46], [2.2, -0.07], [2.2, -0.56]], "other_bands'_tops_eV": ["1.69", "1.46 (unfinished)", "2.00 (unfinished)", "2.56 (unfinished)", "3.88 (unfinished)"], "moved_with_spin": false, "rise_in_the_cell's_pressure_from_start_to_top_GPa": 0.4}}, {"cell": 1, "solution_energy_eV": {"r²SCAN": 0.72, "PBEsol": 0.7, "RPBE": 0.69}, "barrier_eV": {"r²SCAN": 0.89, "PBEsol": 0.96, "RPBE": 0.84}, "top_over_the_element_eV": {"r²SCAN": 1.61, "PBEsol": 1.66, "RPBE": 1.53}, "end_over_start_eV": {"r²SCAN": 0.68, "PBEsol": 0.56, "RPBE": 0.6}, "log10_of_the_hop's_rate_per_s": {"100 °C": {"r²SCAN": 0.9, "PBEsol": -0.1, "RPBE": 1.5, "spread": 1.6}, "400 °C": {"r²SCAN": 6.5, "PBEsol": 6.0, "RPBE": 6.9, "spread": 0.9}}, "in_r²SCAN": {"start's_distance_from_the_void_Å": 0.6, "at_the_start": {"neighbours": {"P": {"count": 2, "shortest_Å": 2.31, "mean_Å": 2.39}, "Ru": {"count": 8, "shortest_Å": 2.52, "mean_Å": 2.64}}, "charge_e": -0.52, "volume_Å³": 15.4, "moment_μB": 0.0, "atoms_near": "P 0.85 1.83 1.11; P -0.07 -2.47 0.17; Ru 1.51 -1.29 -1.55; Ru -0.71 2.13 -1.28; Ru -1.01 -1.31 2.02; Ru -1.68 1.52 1.38; Ru 1.77 -1.31 1.52; Ru 2.03 1.50 -0.90; Ru -0.83 -0.23 -2.56; Ru -2.06 -1.65 -0.62; Ru -3.00 0.75 -1.08; Ru 1.24 0.79 3.12; P -3.26 -0.37 1.07"}, "host_atoms_displaced_over_1_Å_at_the_start": {"P": 1}, "rise_in_the_cell's_pressure_on_insertion_GPa": 3.56, "estimated_change_at_a_relaxed_volume_eV": {"solution_energy": -0.19, "barrier": -0.08}, "at_the_top": {"neighbours": {"P": {"count": 1, "shortest_Å": 2.21, "mean_Å": 2.21}, "Ru": {"count": 7, "shortest_Å": 2.57, "mean_Å": 2.68}}, "charge_e": -0.51, "volume_Å³": 17.2, "moment_μB": 0.0, "atoms_near": "P 0.77 0.54 2.01; Ru -1.99 1.43 -0.77; Ru 1.09 -2.17 -0.86; Ru -1.35 -1.37 -1.74; Ru 2.57 0.17 -0.44; Ru -1.95 0.38 1.90; Ru 0.93 2.53 0.80; Ru 1.21 0.22 -2.57; P -0.17 2.63 -1.53; Ru 1.30 -2.23 2.09; P -0.35 -3.25 0.67; Ru -3.50 -0.54 -0.36"}, "moving_most_across_the_top": "the guest", "at_the_end": {"neighbours": {"P": {"count": 2, "shortest_Å": 2.34, "mean_Å": 2.43}, "Ru": {"count": 9, "shortest_Å": 2.58, "mean_Å": 2.8}}, "charge_e": -0.49, "volume_Å³": 16.6, "moment_μB": 0.0}, "jump_Å": 2.12, "neighbours_left_behind": 5, "other_atoms_that_moved_over_1_Å": ["Ru 2.4", "Ru 2.3", "P 1.2"], "band": [[0.0, 0.0], [0.1, 0.13], [0.4, 0.37], [0.7, 0.86], [1.3, 1.0], [1.6, 0.91], [1.7, 0.72], [1.8, 0.43], [1.9, 0.47], [2.1, 0.8], [2.1, 0.65]], "band's_warnings": ["neb_end_point"], "other_bands'_tops_eV": ["1.08", "1.25 (to no well)", "1.22 (unfinished)", "1.87 (unfinished)", "1.87 (unfinished)"], "moved_with_spin": false, "rise_in_the_cell's_pressure_from_start_to_top_GPa": 0.7}}, {"cell": 2, "took_the_site_of_a_host_atom": "Ru", "solution_energy_eV": {"r²SCAN": 1.56, "PBEsol": 1.42, "RPBE": 1.37}, "barrier_eV": {"r²SCAN": 1.68, "PBEsol": 1.87, "RPBE": 1.65}, "top_over_the_element_eV": {"r²SCAN": 3.24, "PBEsol": 3.29, "RPBE": 3.01}, "end_over_start_eV": {"r²SCAN": 1.23, "PBEsol": 1.34, "RPBE": 1.22}, "log10_of_the_hop's_rate_per_s": {"100 °C": {"r²SCAN": -9.8, "PBEsol": -12.4, "RPBE": -9.3, "spread": 3.1}, "400 °C": {"r²SCAN": 0.5, "PBEsol": -0.9, "RPBE": 0.8, "spread": 1.7}}, "in_r²SCAN": {"start's_distance_from_the_void_Å": 3.2, "at_the_start": {"neighbours": {"P": {"count": 1, "shortest_Å": 2.38, "mean_Å": 2.38}, "Ru": {"count": 10, "shortest_Å": 2.59, "mean_Å": 2.76}}, "charge_e": -0.47, "volume_Å³": 16.8, "moment_μB": 0.0, "atoms_near": "P 2.05 -1.13 -0.47; Ru -0.82 -1.20 2.15; Ru -0.41 0.02 -2.61; Ru -2.24 0.99 -1.10; Ru 0.12 2.51 -1.03; Ru 0.36 1.24 2.39; Ru -2.03 -1.55 -0.98; Ru -2.18 1.10 1.41; Ru 0.46 -2.36 -1.50; Ru 1.84 -0.93 2.00; Ru 2.18 0.63 -2.00; P -0.80 -2.89 0.65; P -0.18 3.12 1.16; Ru 3.54 0.43 0.37"}, "host_atoms_displaced_over_1_Å_at_the_start": {"Ru": 2}, "rise_in_the_cell's_pressure_on_insertion_GPa": 3.13, "estimated_change_at_a_relaxed_volume_eV": {"solution_energy": -0.14, "barrier": -0.13}, "at_the_top": {"neighbours": {"P": {"count": 2, "shortest_Å": 2.24, "mean_Å": 2.32}, "Ru": {"count": 9, "shortest_Å": 2.57, "mean_Å": 2.87}}, "charge_e": -0.51, "volume_Å³": 17.1, "moment_μB": 0.0, "atoms_near": "P -0.74 -1.16 1.77; P 1.42 1.93 0.11; Ru 2.08 0.04 -1.51; Ru -2.45 0.43 -0.82; Ru 0.09 1.81 -2.01; Ru 1.72 -1.91 1.02; Ru -0.25 1.04 2.58; Ru 0.16 -2.90 -0.83; Ru -1.55 -1.66 -2.14; Ru -2.56 0.36 1.75; Ru -2.31 -2.11 0.39; Ru 2.29 1.17 2.09; Ru -1.75 2.79 -0.64; P 0.26 0.11 -3.45"}, "moving_most_across_the_top": "the guest", "at_the_end": {"neighbours": {"P": {"count": 2, "shortest_Å": 2.36, "mean_Å": 2.51}, "Ru": {"count": 9, "shortest_Å": 2.53, "mean_Å": 2.75}}, "charge_e": -0.47, "volume_Å³": 16.0, "moment_μB": 0.0}, "jump_Å": 2.77, "neighbours_left_behind": 8, "other_atoms_that_moved_over_1_Å": ["P 2.3", "Ru 1.9", "P 1.2"], "band": [[0.0, 0.0], [0.2, 0.2], [0.5, 0.99], [0.8, 1.19], [1.3, 1.34], [1.3, 1.38], [1.2, 1.38], [1.9, 1.64], [2.5, 1.24], [2.6, 1.06], [2.8, 1.19]], "band's_warnings": ["neb_end_point"], "other_bands'_tops_eV": ["1.57 (to no well)", "1.80 (unfinished)", "2.78 (unfinished)", "3.69 (unfinished)"], "moved_with_spin": false, "rise_in_the_cell's_pressure_from_start_to_top_GPa": 1.23}}, {"cell": 2, "took_the_site_of_a_host_atom": "P", "solution_energy_eV": {"r²SCAN": 1.55, "PBEsol": 1.55, "RPBE": 1.45}, "barrier_eV": {"r²SCAN": 1.44, "PBEsol": 1.39, "RPBE": 1.38}, "top_over_the_element_eV": {"r²SCAN": 2.99, "PBEsol": 2.94, "RPBE": 2.82}, "end_over_start_eV": {"r²SCAN": 1.23, "PBEsol": 1.11, "RPBE": 1.16}, "log10_of_the_hop's_rate_per_s": {"100 °C": {"r²SCAN": -6.6, "PBEsol": -5.9, "RPBE": -5.7, "spread": 0.9}, "400 °C": {"r²SCAN": 2.4, "PBEsol": 2.7, "RPBE": 2.8, "spread": 0.4}}, "in_r²SCAN": {"start's_distance_from_the_void_Å": 2.9, "at_the_start": {"neighbours": {"P": {"count": 1, "shortest_Å": 2.37, "mean_Å": 2.37}, "Ru": {"count": 10, "shortest_Å": 2.58, "mean_Å": 2.75}}, "charge_e": -0.57, "volume_Å³": 16.9, "moment_μB": 0.0, "atoms_near": "P -2.13 0.25 -1.00; Ru 2.40 0.82 0.48; Ru -0.02 0.47 2.57; Ru -0.46 -2.19 -1.43; Ru -2.36 0.24 1.34; Ru -0.64 0.30 -2.64; Ru 1.28 -1.59 1.82; Ru 1.79 0.46 -2.03; Ru -0.23 2.57 -1.18; Ru 2.36 -1.66 -0.61; Ru -1.20 -2.41 1.21; Ru -1.16 2.85 1.47"}, "host_atoms_displaced_over_1_Å_at_the_start": {"P": 3, "Ru": 5}, "rise_in_the_cell's_pressure_on_insertion_GPa": 3.41, "estimated_change_at_a_relaxed_volume_eV": {"solution_energy": -0.17, "barrier": 0.0}, "at_the_top": {"neighbours": {"P": {"count": 1, "shortest_Å": 2.27, "mean_Å": 2.27}, "Ru": {"count": 9, "shortest_Å": 2.44, "mean_Å": 2.75}}, "charge_e": -0.49, "volume_Å³": 16.8, "moment_μB": 0.0, "atoms_near": "P -0.07 2.02 -1.01; Ru 2.15 -0.34 1.11; Ru -1.30 -2.07 -0.10; Ru 0.00 -1.06 -2.37; Ru -1.74 1.89 0.50; Ru 0.57 1.87 1.85; Ru 1.41 -2.37 -0.35; Ru 2.14 2.05 -0.20; Ru -1.58 0.32 2.62; Ru 2.77 -0.41 -1.46; P -3.06 -0.33 1.00; Ru 1.08 -2.36 2.35; Ru -2.85 -0.73 -1.90"}, "moving_most_across_the_top": "the guest", "at_the_end": {"neighbours": {"P": {"count": 2, "shortest_Å": 2.36, "mean_Å": 2.58}, "Ru": {"count": 8, "shortest_Å": 2.48, "mean_Å": 2.71}}, "charge_e": -0.49, "volume_Å³": 16.7, "moment_μB": 0.0}, "jump_Å": 2.1, "neighbours_left_behind": 5, "other_atoms_that_moved_over_1_Å": ["P 2.1", "Ru 1.7", "Ru 1.1", "P 1.0", "Ru 1.0"], "band": [[0.0, 0.0], [0.1, 0.28], [0.2, 0.46], [0.2, 0.22], [0.2, 0.2], [0.4, 0.12], [0.5, 0.68], [0.5, 0.63], [0.7, 1.12], [1.6, 1.47], [2.1, 1.21]], "other_bands'_tops_eV": ["1.49", "1.81", "2.01", "1.69 (to no well)", "2.09 (unfinished)"], "moved_with_spin": false, "rise_in_the_cell's_pressure_from_start_to_top_GPa": 0.03}}, {"cell": 3, "doubts": ["Some of these results are doubtful; see the notes after them."], "solution_energy_eV": {"r²SCAN": 0.22, "PBEsol": 0.11, "RPBE": 0.23}, "barrier_eV": {"r²SCAN": 1.15, "PBEsol": 1.12, "RPBE": 1.0}, "top_over_the_element_eV": {"r²SCAN": 1.37, "PBEsol": 1.23, "RPBE": 1.23}, "end_over_start_eV": {"r²SCAN": 1.14, "PBEsol": 1.2, "RPBE": 1.03}, "log10_of_the_hop's_rate_per_s": {"100 °C": {"r²SCAN": -2.7, "PBEsol": -2.2, "RPBE": -0.6, "spread": 2.1}, "400 °C": {"r²SCAN": 4.5, "PBEsol": 4.8, "RPBE": 5.7, "spread": 1.2}}, "in_r²SCAN": {"start's_distance_from_the_void_Å": 0.5, "at_the_start": {"neighbours": {"P": {"count": 1, "shortest_Å": 2.37, "mean_Å": 2.37}, "Ru": {"count": 10, "shortest_Å": 2.64, "mean_Å": 2.76}}, "charge_e": -0.46, "volume_Å³": 16.3, "moment_μB": 0.0, "atoms_near": "P -0.24 2.36 -0.11; Ru -0.91 0.24 -2.46; Ru -1.84 -0.64 1.83; Ru 0.82 -2.52 -0.49; Ru 1.98 1.73 0.64; Ru -2.03 -1.65 -0.91; Ru 1.59 -0.74 -2.16; Ru 1.01 1.78 -1.93; Ru -0.39 1.73 2.20; Ru 2.72 -0.82 0.25; Ru 0.73 -1.84 2.08; P 1.65 0.25 2.37; P -1.20 -2.67 0.92; Ru -3.22 0.75 0.22"}, "host_atoms_displaced_over_1_Å_at_the_start": {"P": 2, "Ru": 1}, "rise_in_the_cell's_pressure_on_insertion_GPa": 2.49, "estimated_change_at_a_relaxed_volume_eV": {"solution_energy": -0.09, "barrier": -0.02}, "at_the_top": {"neighbours": {"P": {"count": 1, "shortest_Å": 2.48, "mean_Å": 2.48}, "Ru": {"count": 9, "shortest_Å": 2.53, "mean_Å": 2.82}}, "charge_e": -0.45, "volume_Å³": 18.1, "moment_μB": 0.0, "atoms_near": "P 0.43 1.57 -1.87; Ru 1.39 0.46 2.06; Ru -2.46 -0.37 -0.61; Ru -1.29 -1.99 1.13; Ru 2.38 0.70 -1.16; Ru 0.16 -0.49 -2.74; Ru -1.47 2.29 -0.77; Ru 1.67 -2.13 1.05; Ru -1.08 0.81 2.88; Ru 1.13 3.06 -0.10; P 3.18 -0.32 0.72; Ru -1.25 -2.61 -1.62; P -1.05 2.83 1.39; Ru 0.20 -1.42 3.29"}, "moving_most_across_the_top": "the guest", "at_the_end": {"neighbours": {"P": {"count": 1, "shortest_Å": 2.54, "mean_Å": 2.54}, "Ru": {"count": 9, "shortest_Å": 2.65, "mean_Å": 2.79}}, "charge_e": -0.45, "volume_Å³": 17.8, "moment_μB": 0.0}, "jump_Å": 2.25, "neighbours_left_behind": 6, "other_atoms_that_moved_over_1_Å": ["Ru 2.1", "Ru 1.5", "Ru 1.3", "P 1.3", "P 1.3", "Ru 1.2", "Ru 1.2", "Ru 1.1", "P 1.1", "P 1.1", "P 1.0", "Ru 1.0", "P 1.0"], "band": [[0.0, 0.0], [0.1, 0.04], [0.4, 0.4], [0.5, 0.72], [0.7, 0.97], [0.9, 0.9], [1.8, 1.24], [2.1, 1.08], [2.2, 1.15], [2.3, 1.0], [2.2, 1.08]], "band's_warnings": ["neb_end_point"], "other_bands'_tops_eV": ["1.77", "1.78", "1.92 (unfinished)", "1.96 (unfinished)", "2.62 (unfinished)", "2.75 (unfinished)"], "moved_with_spin": false, "rise_in_the_cell's_pressure_from_start_to_top_GPa": 0.21}, "notes_on_the_results": {"doubts": ["The end lies under 0.05 eV below the top, on the band or in the single points, so the guest may fall straight back."]}}, {"cell": 3, "solution_energy_eV": {"r²SCAN": 0.4, "PBEsol": 0.38, "RPBE": 0.38}, "barrier_eV": {"r²SCAN": 0.74, "PBEsol": 0.71, "RPBE": 0.71}, "top_over_the_element_eV": {"r²SCAN": 1.14, "PBEsol": 1.09, "RPBE": 1.09}, "end_over_start_eV": {"r²SCAN": 0.12, "PBEsol": 0.12, "RPBE": 0.13}, "log10_of_the_hop's_rate_per_s": {"100 °C": {"r²SCAN": 2.9, "PBEsol": 3.3, "RPBE": 3.3, "spread": 0.4}, "400 °C": {"r²SCAN": 7.6, "PBEsol": 7.8, "RPBE": 7.8, "spread": 0.2}}, "host_settled_by_eV": {"r²SCAN": 0.19}, "in_r²SCAN": {"start's_distance_from_the_void_Å": 1.1, "at_the_start": {"neighbours": {"P": {"count": 2, "shortest_Å": 2.43, "mean_Å": 2.44}, "Ru": {"count": 7, "shortest_Å": 2.59, "mean_Å": 2.7}}, "charge_e": -0.43, "volume_Å³": 16.5, "moment_μB": 0.0, "atoms_near": "P 2.28 0.59 -0.61; P -2.31 0.69 0.35; Ru 0.67 0.87 2.35; Ru -2.00 -1.67 0.08; Ru -0.46 0.44 -2.57; Ru -0.51 2.53 0.63; Ru 2.20 -0.94 1.17; Ru 1.46 -1.89 -1.20; Ru -1.05 -1.44 2.46; P -0.68 -2.69 -1.40; Ru 0.62 -3.15 0.91; Ru 1.59 2.65 -1.32; Ru -2.25 2.32 -1.34"}, "host_atoms_displaced_over_1_Å_at_the_start": {"P": 2, "Ru": 2}, "rise_in_the_cell's_pressure_on_insertion_GPa": 3.02, "estimated_change_at_a_relaxed_volume_eV": {"solution_energy": -0.1, "barrier": 0.0}, "at_the_top": {"neighbours": {"P": {"count": 1, "shortest_Å": 2.36, "mean_Å": 2.36}, "Ru": {"count": 8, "shortest_Å": 2.48, "mean_Å": 2.74}}, "charge_e": -0.43, "volume_Å³": 16.8, "moment_μB": 0.0, "atoms_near": "P -1.98 0.48 -1.18; Ru 1.49 1.20 1.57; Ru -1.71 -1.81 -0.53; Ru -0.86 -1.51 1.90; Ru -0.04 2.62 -0.20; Ru 0.25 0.57 -2.61; Ru 2.64 -0.68 0.37; P 2.50 0.59 -1.58; Ru 0.88 -2.94 0.24; Ru 1.76 -1.72 -1.96; Ru -0.70 0.81 3.16; P -0.38 -2.58 -2.13; Ru -2.18 2.16 1.43; Ru -3.28 -0.20 1.41"}, "moving_most_across_the_top": "the guest", "at_the_end": {"neighbours": {"P": {"count": 1, "shortest_Å": 2.31, "mean_Å": 2.31}, "Ru": {"count": 8, "shortest_Å": 2.52, "mean_Å": 2.6}}, "charge_e": -0.57, "volume_Å³": 16.0, "moment_μB": 0.0}, "jump_Å": 1.92, "neighbours_left_behind": 3, "other_atoms_that_moved_over_1_Å": ["Ru 1.5", "P 1.2"], "band": [[0.0, 0.0], [0.2, 0.12], [0.3, 0.25], [0.5, 0.39], [0.6, 0.63], [0.8, 0.71], [1.2, 0.63], [1.6, 0.54], [1.8, 0.36], [1.9, 0.27], [1.9, 0.18]], "other_bands'_tops_eV": ["1.20 (unfinished)", "1.25 (unfinished)", "1.25 (unfinished)", "1.29 (unfinished)", "1.30 (unfinished)", "1.13 (unfinished)"], "moved_with_spin": false, "rise_in_the_cell's_pressure_from_start_to_top_GPa": 0.0}}], "run_times": ["a search for paths on the learned potential PET-MAD-S 1.6 (101 atoms): 4,982 s on 16 vCPUs (Intel Xeon).", "r²SCAN relaxations and elastic bands in our DFT code, for a guest in a void, 16 runs (101 atoms): 55 to 202 s each on one H100.", "searches for saddles and their ends with a learned potential, and not DFT, 7 runs (101 atoms): 94 to 235 s each on one shared H100.", "a search for paths on the learned potential PET-MAD-S 1.6, 2 runs (101 atoms): 1,576 to 2,612 s each on 4 vCPUs (AMD EPYC, Intel Xeon).", "searches for lower electronic states, and single points in r²SCAN, PBEsol and RPBE, in our DFT code, 7 runs (100 to 101 atoms): 36 to 123 s each on one H100.", "r²SCAN relaxation of an element's crystal in our DFT code (1 atoms): 10 s on 8 vCPUs (AMD EPYC).", "PBEsol relaxation of an element's crystal in our DFT code (1 atoms): 7 s on 8 vCPUs (AMD EPYC).", "RPBE relaxation of an element's crystal in our DFT code (1 atoms): 7 s on 8 vCPUs (AMD EPYC).", "searches for lower electronic states, and single points in r²SCAN, PBEsol and RPBE, in our DFT code, 3 runs (100 atoms): 1,091 to 1,198 s each on 16 vCPUs (AMD EPYC)."]}